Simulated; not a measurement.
{"property": "adsorption energy", "adsorbate": "WF6", "adsorbate_name": "tungsten hexafluoride", "adsorbate_formula": "F6W", "surface": "α-cristobalite SiO₂(101) with 4.9 single silanols per nm²", "series": ["Adsorption of compounds of W on α-cristobalite SiO₂(101) with 4.9 single silanols per nm², changing the ligands", "Adsorption of the compounds MF6 on α-cristobalite SiO₂(101) with 4.9 single silanols per nm², changing the central atom M", "Adsorption of WF6 on hydroxylated crystalline oxides, changing the oxide", "Adsorption of WF6 on hydroxylated SiO₂, changing its form and face", "Adsorption of WF6 on the metals, nitrides and oxides that meet in selective deposition, changing the surface", "Adsorption of WF6 on α-cristobalite SiO₂(101), changing how the surface is ended"], "definition": "The energy of the slab with one adsorbate, less those of the relaxed clean slab and the free adsorbate, so that a negative one means binding. It has no zero-point, thermal or spin–orbit term.", "method": "Plane-wave PAW DFT, with a dipole correction and Gaussian smearing of 0.01 eV, extrapolated to none. r²SCAN+rVV10 relaxed the slabs at a cutoff of 570 eV with the Γ point. rev-vdW-DF2, RPBE-D3, HSE06-D3 and ωB97M-V are self-consistent single points on those structures, at 510 eV (570 for ωB97M-V). D3 is the dftd3 library's, with zero damping for RPBE and Becke–Johnson damping for HSE06. The free adsorbate is in a box, at Γ. The DFT code's cutoffs are the middle of a smooth edge, and its single points have its search for lower electronic states. The slab's runs have no spin, and that with the adsorbate was tested for a magnetic state.", "slab": "The slab was cut from the bulk crystal, with two sheets of tetrahedra. Its lowest layers are held at the bulk's places, and their cut bonds are capped with H. Its top was annealed with the learned potential PET-MAD-S 1.6, and r²SCAN+rVV10 then chose among several forms. Its cell has 64 O, 32 Si and 16 H, and one adsorbate on one side, which is 0.61 per nm².", "search": "The learned potential PET-MAD with D3 and another learned potential proposed poses from 240 starts and 48 further moves. DFT took a few steps in 10 trials, and went on to relax 4. The search was for the whole molecule, and didn't look for its reactions, whose products may lie much lower. Starts were put in contact, so a barrier may lie between the gas and a structure here.", "known_errors": "Against 14 measured energies of small molecules on hydroxylated silica, r²SCAN+rVV10 failed our check. It missed them by 0.51 eV on average (95% of their mean), mostly binding too strongly, and changes between like cases by 0.30 eV (326%). The other methods' errors in the energies were 83% in rev-vdW-DF2, 78% in RPBE-D3, 101% in HSE06-D3 and 93% in ωB97M-V. All but one of those cases set a powder against the best site of a small patch of glass, which has deep hollows and strained Si. They leave out additions across a Si–O bond, by a rule made after the first results. On quartz, the one crystal, r²SCAN+rVV10's error was 5%. None of those adsorbates had F or W. In 76 adsorptions of molecules on silicon and, less often, its oxide and nitride, mostly weak ones, the mean differences from our values corrected to CCSD(T) were 8% (0.05 eV) for r²SCAN+rVV10, 10% for rev-vdW-DF2, 12% for ωB97M-V, 15% for RPBE-D3 and 17% for HSE06-D3. In 70 random cases, two searches that were at least as thorough as this one differed by over 0.05 eV in five (by up to 1.2 eV, or about 50%), and in a sixth only one of them found a minimum with the molecule whole. So a lower structure is missed in a few per cent or more. In 25 cases, 1.3 to 2 times the area moved the energy by 0.02 eV on average (1%), and 0.19 at most. In 27 cases on nine crystalline faces, a slab half as thick again moved it by 0.01 eV on average (1%) and 0.08 at most, but on rutile TiO₂(110) the thickness moved it by up to 0.3 eV (12%).", "adsorption_energy_eV": {"r²SCAN+rVV10": -0.38, "rev-vdW-DF2": -0.26, "RPBE-D3": -0.31, "HSE06-D3": -0.4, "ωB97M-V": -0.35}, "agreement": "The 5 functionals agree on the sign. They span 0.14 eV, or 37% of r²SCAN+rVV10's value.", "in_r²SCAN+rVV10": {"geometry": {"about": "A bond here is a distance within 0.4 Å of the sum of two covalent radii, or 0.3 Å with H.", "binding": "No atom of it is within bonding distance of the surface, and it has no ordinary hydrogen bond.", "pair_that_comes_nearest_to_a_bond_ang": {"adsorbate F to surface H": 2.35}, "height_of_its_lowest_F_over_the_outermost_O_ang": 0.93, "its_most_changed_bonds_free_and_adsorbed_ang": {"W–F": [[1.838, 1.848], [1.838, 1.835], [1.838, 1.835], [1.838, 1.836]]}, "largest_move_in_the_slab_but_for_H_ang": {"O": 0.08}, "shortest_distance_to_its_periodic_images_ang": 10.08}, "parts_of_the_energy_eV": {"straining_the_slab": 0.01, "straining_the_adsorbate": 0.0, "joining_the_two_in_those_shapes": -0.39}, "rVV10's_term_within_the_whole_eV": -0.24, "bader_charges_e": {"net_on_the_adsorbate's_atoms": -0.02}, "dipole_of_the_free_adsorbate_debye": 0.0, "shift_of_the_vacuum_level_on_adsorption_eV": -0.04, "other_relaxed_structures": [{"binding": "Its W is bonded to 1 O of the surface. It accepts 2 hydrogen bonds.", "closest_bonds": ["adsorbate W (which had bonds to 6 F) to surface O (which had bonds to 1 H and 1 Si), 2.26 Å"], "energy_from_the_same_zero_eV": -0.36}], "structure": {"about": "In Å, from the slab's nearest atom, with z along the outward normal.", "cell_ang": [[12.857, 0.0, 0.0], [-2.052, 12.692, 0.0], [0.0, 0.0, 29.0]], "adsorbate": ["W 3.27 1.47 1.67", "F 3.68 0.03 2.73", "F 2.84 2.93 0.65", "F 2.24 0.39 0.60", "F 4.73 1.10 0.61", "F 1.81 1.80 2.73", "F 4.31 2.54 2.74"], "nearest_atoms_of_the_slab": ["H 0.00 0.00 0.00", "O 5.44 3.64 -0.66", "O 1.09 2.39 -1.66", "O 4.81 -0.79 -1.66", "O -0.56 0.71 -0.32", "O 2.22 -0.93 -2.10", "O 3.62 2.56 -2.31", "H 6.36 3.60 -0.35", "O 6.00 1.56 -2.25", "O 3.21 -2.51 -0.33", "Si 5.18 2.94 -2.11", "Si 2.16 3.17 -2.60", "O 2.27 4.73 -2.24", "Si 3.54 -1.79 -1.75", "Si -0.19 1.40 -1.75", "H 0.91 -2.78 -0.31", "Si 5.88 -0.01 -2.60"]}}, "orbital_levels_from_the_vacuum_eV": {"about": "A thin slab's edges differ from a thick crystal's, and may be those of either face. An empty level within 1.2 eV of the vacuum is left out.", "r²SCAN+rVV10": {"clean_slab_over_the_whole_zone": {"highest_filled": -8.31, "lowest_empty": -1.59}, "free_adsorbate": {"highest_filled": -11.17, "lowest_empty": -5.23}, "with_the_adsorbate_on_the_mesh": {"highest_filled": -8.26, "lowest_empty": -5.28, "shares_of_those_on_the_adsorbate": [0.0, 1.0]}}, "HSE06": {"clean_slab_over_the_whole_zone": {"highest_filled": -9.17, "lowest_empty": -1.4}, "free_adsorbate": {"highest_filled": -12.37, "lowest_empty": -4.98}, "with_the_adsorbate_on_the_mesh": {"highest_filled": -9.13, "lowest_empty": -5.01, "shares_of_those_on_the_adsorbate": [0.0, 1.0]}}}, "runs_below": "They are those on the slab with its adsorbate, and any that ran out of memory. The references' had like inputs, and are left out with their warnings. The first steps were stopped after six on purpose, which the DFT code can call a failure.", "run_times": ["relaxations with a learned potential, and not DFT (119 atoms): 29 s on one shared H100.", "search for poses with the learned potential PET-MAD-S 1.6.0 and D3 (119 atoms): 1,162 s on 16 vCPUs (AMD EPYC).", "r²SCAN+rVV10 first steps from several poses in the DFT code, 3 runs (119 atoms): 220 to 426 s each on 8 vCPUs (AMD EPYC).", "r²SCAN+rVV10 relaxation, 4 runs (119 atoms): 91 to 192 s each on 8 vCPUs (AMD EPYC).", "r²SCAN+rVV10 single point, 2 runs (119 atoms): 214 to 306 s each on 8 vCPUs (AMD EPYC).", "rev-vdW-DF2 and RPBE single points (119 atoms): 48 s on 8 vCPUs (AMD EPYC).", "HSE06 single point (119 atoms): 15 s on one H200.", "ωB97M-V single point (119 atoms): 20 s on one H200."]}